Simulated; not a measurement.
{"formula": "Ti3Ni4P4", "space_group": "Pm", "property": "surface energy and work function", "of": {"face": "(1 0 -1)", "terminations": ["P, with Ti at 0.32 Å beneath it as cut", "TiP, with Ti at 0.29 Å beneath it as cut"]}, "method": {"name": "r²SCAN on a slab", "program": "dft", "known_error": "In our r²SCAN tests, work functions were 0.2 eV too low on average and up to 0.7 (37 faces of 16 crystals), and five elements' mean surface energies within 21% of measurement; compounds' are untested."}, "notes": ["The slab has no spin, so any moment that Ni would take up at the face is left out.", "The surface stress is rough: in our test on one face of a metal, it went from 0.8 to 1.9 N/m with the mesh and the thickness.", "The cut breaks 15.6 Ti–P (2.41 to 2.53 Å), 12.5 Ti–Ni (2.79 to 2.86 Å), 9.4 Ti–Ti (3.04 to 3.19 Å) and 6.2 Ni–P (2.24 to 2.27 Å) bonds per nm², for the two new faces together.", "The slab's two sides differ, so its energy and stress are their means, and any pair of numbers is in the order of the terminations.", "The slab is bare and stoichiometric. A learned potential (PET-OMat) chose its cut and starting positions, from which r²SCAN relaxed it, with its middle held. A reconstruction may have been missed, and no other thickness was tried."], "structure": {"cell": {"a": 5.988, "b": 3.542, "c": 6.785, "beta": 90.17}, "sites": [["Ti", "1a", 0, 0, 0], ["Ti", "1a", 0.4955, 0, 0.85], ["Ti", "1b", 0.5505, 0.5, 0.4887], ["Ni", "1a", 0.3922, 0, 0.2319], ["Ni", "1a", 0.8859, 0, 0.6092], ["Ni", "1b", 0.1685, 0.5, 0.7271], ["Ni", "1b", 0.6647, 0.5, 0.1121], ["P", "1a", 0.2579, 0, 0.5403], ["P", "1a", 0.7781, 0, 0.2955], ["P", "1b", 0.2845, 0.5, 0.0544], ["P", "1b", 0.7908, 0.5, 0.7966]], "relaxed_in": "r²SCAN", "starting_structure": "a calculated one from the Open Quantum Materials Database", "slab": {"atoms": 33, "thickness_A": 13.5, "surface_cell": {"a": 3.54, "b": 9.04, "gamma": 90.0}}}, "values": {"mean_surface_energy_J_per_m2": 2.08, "work_function_eV": [4.49, 3.82], "mean_tensile_surface_stress_averaged_over_directions_N_per_m": 1.0, "outer_atoms_move_out_from_slab_middle_A": [{"P": -0.09}, {"Ti": -0.14, "P": 0.03}]}, "ground_state": {"method": "r²SCAN", "program": "dft", "energy_above_hull_meV_per_atom": 0, "magnetic_order": "none"}, "notes_on_the_results": {"notes": ["Another cut of this face gives 2.06 J/m², as the mean of its two sides."]}, "run_times": {"this_property": ["The learned potential PET-OMat, first guess at the structure, which DFT may not use (11 atoms): 11 s on 4 vCPUs (Intel Xeon).", "The learned potential PET-OMat, screening and relaxations of candidate slabs, 3 runs (at most 112 atoms): from 61 s (1 face) to 6.3 min (14 faces) on 16 vCPUs (AMD EPYC), summing to 8.6 min.", "r²SCAN relaxation in a fixed cell, 6 runs (cell with vacuum, 5 steps): from 33 s (22 atoms, 66 k-points) to 1.9 min (33 atoms, 44 k-points) on 16 vCPUs, summing to 7.1 min.", "r²SCAN single point, 12 runs: from 16 s (11 atoms, 1,408 k-points) to 4.3 min (66 atoms, 48 k-points, cell with vacuum) on 16 vCPUs, summing to 18 min.", "Together these used 8.9 vCPU-hours.", "These runs were for 6 cuts of its faces together."]}}